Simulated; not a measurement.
{"material": "amorphous SiO₂/largely crystalline HfO₂ with an oxide layer of 75% Ga and 25% Pr", "family": "dipole layers between amorphous silica and largely crystalline hafnia", "design": {"dopant": "Ga", "codopant": "Pr", "share": 25}, "added_cations_1e14_per_cm2": {"Ga": 5.44, "Pr": 1.81}, "method": "Learned potentials made this structure. NEP89 quenched the two films, and PET-MAD relaxed them, and then, with every mass set to 25 u, melted the middle of the stack at 5000 K, held it at 3200 K for 4.5 ps, cooled it to 1400 K in 9 ps and then to 100 K, and relaxed it. r²SCAN in our DFT code at 500 eV (PAW, Γ point, dipole correction) then relaxed it for up to 12 steps, towards 0.12 eV/Å. Atoms tagged 0 stayed where the potentials put them, and those tagged 2 moved as one body. The undoped stacks' and crystalline oxides' values were calculated beforehand in our DFT code, with the same PAW files. A threshold shift is the vacuum step of a blank, which is the same stack with a layer of HfO₂, less this stack's. The learned potential is poor for open 4f shells, so it melted La in place of Pr, and only the DFT relaxation tells the two apart. There Pr is trivalent, with its 4f electrons held in the core, so their levels are left out of the gap.", "check_against_measurements": {"summary": "This method missed its check against measured shifts twice. At first, against the stack with no layer, only three of La, Al, Y, Mg and Sc had the right sign, where four were asked. The blank was brought in after that, and Ti, Ta, Sr and three lanthanides were tried, the last with Y standing in for them in the melt. Differences between layers were then 0.32 V off (root mean square), where 0.25 was allowed and predicting no change gives 0.44. Against the blank, ten of the 11 shifts were too negative, and two of the three measured as positive weren't reproduced. The most negative shift was about twice the largest reported for it, and for the four new elements with negative measured shifts, differences were no better than predicting none. So the check supports a large change's direction, and not its size. Most measured doses are unknown, and two values are inferred from abstracts. The other elements, and the gap, thickness and energy, are unchecked.", "properties": {"threshold shift": {"bar": "missed, with differences between layers 0.32 V off, where 0.25 was allowed and predicting no change gives 0.44, and two of three measured positive shifts not reproduced", "least_change_taken_as_resolved": "0.75 V"}}}, "limits": "There is no silicon channel, gate metal or fixed charge, and the layer was put at the interface by hand. The potentials have no explicit long-range electrostatics. PET-MAD's energies favour large dipoles more than r²SCAN's do, so it probably exaggerates differences between layers. The slab's free faces can set its gap. The melt's height is fixed by an assumed volume for each oxide, which the added thickness mostly repeats.", "caution": "Some of these results are doubtful; see the notes after them.", "zero_of_the_shifts": "The blank only adds HfO₂ to HfO₂, which should shift nothing, yet its vacuum step lies 0.26 ± 0.05 V from that of the stack with no layer, for an unknown cause. So the zero of these shifts is unsure by about that much, and those from the blank were mostly more negative than the measured ones. This layer's mean shift is negative from the blank and positive from the stack with no layer, so the calculation doesn't show which way it moves a threshold.", "cells": 127, "threshold_shift_V": {"mean": -0.034, "standard_error": 0.068}, "added_thickness_angstrom": {"mean": 2.235, "standard_error": 0.022}, "slab_gap_r2SCAN_plus_HSE06_opening_eV": {"mean": 4.915, "standard_error": 0.044}, "energy_per_cation_from_crystalline_oxide_eV": {"mean": 0.028, "standard_error": 0.031}, "single_cells_shifts_V": [-0.38, -0.57, -0.23, -1.2, 0.01, 0.4, 0.02, -0.64, 0.26, -0.53, -0.72, -1.09, -0.36, -0.5, -0.7, 0.84, -0.93, 0.28, 0.23, 0.73, -0.9, 0.24, 0.36, 0.35, -0.03, 0.33, -0.74, -1.37, 0.04, 0.23, 0.76, -0.83, -0.92, -0.65, 1.07, 1.01, -0.2, -0.74, -0.79, 0.28, -0.74, 0.85, 0.49, -1.45, 1.36, 0.67, 0.5, 1.76, 0.85, 0.61, 0.85, 0.11, 0.05, -0.34, -0.39, -0.73, -0.01, 0.25, -1.59, -0.49, 0.18, 0.29, 0.17, 0.24, -0.61, 1.24, -0.49, -1.26, -0.66, 0.29, 1.42, 0.8, 0.71, -0.83, -1.86, 0.51, -0.86, 0.08, 0.42, -0.16, 0.36, -0.55, -0.16, -0.7, 0.03, -0.18, 0.17, 0.61, -1.41, -0.57, 0.01, 0.37, 2.41, -0.02, 0.46, -0.04, 0.91, -0.26, -1.58, -0.54, -0.52, -0.56, -0.41, 1.77, -0.85, -0.39, 0.4, 0.45, 0.21, 1.2, -1.15, -0.3, 0.13, -0.21, -0.76, -0.15, -0.55, 0.5, 0.25, 0.73, -0.86, 1.07, -0.12, -1.08, 1.18, 0.97, 0.75], "report": "Means over 127 cells, each ± its standard error. Learned potentials melted, quenched and relaxed them, and r²SCAN relaxed their middles further.\nLeft out: 1 because the gap was under 0.2 eV.\nThreshold shift from the blank: −0.03 ± 0.07 V. Single cells scatter by 0.77 V, with quartiles of −0.59, +0.01 and +0.44 V.\nThat is a dipole of −0.01 ± 0.02 D for each added cation, counted positive where the hafnia's side is positive.\nFrom the stack with no layer, the shift would be +0.23 ± 0.07 V. The check against measurements didn't settle which zero is better. The two zeros give opposite signs here.\nFormal ionic charges on the same atoms, with no electronic screening, would give −0.00 ± 0.34 V from the blank.\nIn 4 of the cells, HSE06 at fixed atoms moves the shift by −0.01 ± 0.01 V. That isn't included.\nNo measured shift was compared for Ga.\nNo measured shift was compared for Pr.\nGa: effective coordination number 4.1, with Ga–O bonds of 1.87 Å. Of its oxygens, 36% also bind Si and 59% Hf. Its depths have a standard deviation of 1.9 Å.\nPr: effective coordination number 5.3, with Pr–O bonds of 2.42 Å. Of its oxygens, 41% also bind Si and 57% Hf. Its depths have a standard deviation of 1.7 Å.\nAgainst the stack with no layer, Si–O–Si bridges change by −1.7 ± 0.2 a cell, and oxygens on just one Si by +3.4 ± 0.4. Against the blank, whose HfO₂ itself opens about two bridges, they change by +0.3 ± 0.2 and −0.6 ± 0.3.\nCells with an O–O bond: 1.\nThickness added to the stack with no layer: +2.24 ± 0.02 Å. The melt was held 2.26 Å taller, by an assumed 31.1 Å³ for each added cation with its oxygen, so this thickness mostly repeats an input.\nGap of the whole slab: 4.92 ± 0.04 eV, against 5.09 in the blank. It is r²SCAN's mean of 3.85 eV, plus the 1.07 eV that HSE06 adds in 4 of the cells.\nIn r²SCAN the highest filled state lies 94% on O, with 21% in the two unmelted outer layers. In r²SCAN the lowest empty state lies 49% on O, 34% on Hf, 12% on Ga, with 42% in the two unmelted outer layers. A state's shares are as our DFT code divides it among the atoms, and another division would give other shares.\nEnergy to take in a cation from Ga₂O₃ (space group 12, relaxed in r²SCAN in VASP) and Pr₂O₃ (space group 206, relaxed in r²SCAN in VASP): +0.03 ± 0.03 eV. It includes what the fast quench leaves in the glass.\nThe learned potential is poor for open 4f shells, so it melted La in place of Pr, and only the DFT relaxation tells the two apart. There Pr is trivalent, with its 4f electrons held in the core, so their levels are left out of the gap.\nr²SCAN's root mean square force on the melted atoms was 0.18 eV/Å before it relaxed them. The largest force left in a cell has a median of 0.10 eV/Å, and is at most 2.80.", "notes_on_the_results": {"known_limit": "Where our DFT code holds a lanthanide's 4f shell in the core, it uses pslibrary's PAW files with an added f projector. That projector was set by agreement with VASP, so a repeat in VASP isn't wholly independent. "}, "run_times": ["melt and quench of 2 cells with the learned potential PET-MAD, 64 runs (164 atoms): 2,189 to 5,315 s each on 4 vCPUs (AMD EPYC, Intel Xeon).", "r²SCAN relaxation in our DFT code, 127 runs (164 atoms): 112 to 1,288 s each on 16 vCPUs (AMD EPYC, Intel Xeon).", "HSE06 single point in our DFT code, 4 runs (164 atoms): 423 to 804 s each on 16 vCPUs (AMD EPYC, Intel Xeon).", "r²SCAN relaxation in our DFT code (164 atoms): 599 s on 16 vCPUs (AMD EPYC)."]}